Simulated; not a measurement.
{"formula": "NbNi14Sb", "space_group": "P4/mmm", "property": "relaxed structure and formation energy", "method": {"name": "r²SCAN", "program": "dft", "known_error": "On magnetic metals in our tests, it missed measured formation enthalpies by 0.08 eV per atom and volumes by 2% on average. Its competing phases and elements may have used any of our builds. Put on one zero, their energies agreed within 0.13 meV per atom in nine of ten, but about one magnetic run in fifty ended in another state."}, "notes": ["A learned potential took the relaxation's first steps, and DFT finished it. No distortion of lower symmetry was looked for, except any that an order of spins or orbitals brings, so the crystal may be unstable against one.", "The values with spin–orbit coupling rest on a further run, with no atom moved and the spins started along c. All the others leave it out.", "The hull is built from a list of measured and predicted phases of these elements, in the same method. Most of those were relaxed by a learned potential and then loosely by DFT, which in a few left the potential's cell as it was.", "In our tests the cohesive energies of 22 transition metals missed by 0.4 eV per atom on average, and a compound carries its elements' errors in proportion.", "The states at the Fermi level are averaged over about 0.1 eV.", "A label such as Ni1 counts that element's sites, in the structure's order.", "The formation energy is relative to bcc Nb, ferromagnetic fcc Ni and rhombohedral Sb.", "Our list of phases has no other structure of this formula, so none was compared.", "r²SCAN can give a metal moments that are too large, or that the real one lacks, and can choose the wrong order."], "caution": "Some of these results are doubtful; see the notes after them.", "values": {"formation_energy_eV_per_atom": -0.042, "energy_above_hull_meV_per_atom": 60, "cohesive_energy_eV_per_atom": 4.67, "band_gap_eV": 0.0, "states_at_fermi_level_per_eV_per_atom": 1.2, "unenhanced_sommerfeld_coefficient_mJ_per_K2_per_mol_of_atoms": 2.82, "density_g_per_cm3": 9.41, "volume_Å3_per_atom": 11.43, "magnetic_order": "antiferromagnetic", "kind_of_order_is_decided_in_this_method": false, "net_moment_μB_per_formula_unit": 0.0, "formation_energy_with_spin_orbit_eV_per_atom": -0.042, "band_gap_with_spin_orbit_eV": 0.0, "states_at_fermi_level_with_spin_orbit_per_eV_per_atom": 1.2, "dimensions_of_bonding": 3, "is_polar": false, "nearest_neighbours_Å": {"Ni–Ni": 2.45, "Nb–Ni": 2.54, "Ni–Sb": 2.54}, "neighbours": {"Nb": "12 Ni (4 at 2.54 and 8 at 2.58 Å) [cuboctahedron]", "Ni1, Ni2 and Ni3": "12 Ni at 2.45 to 2.54 Å [cuboctahedron]", "Ni4": "2 Nb at 2.54 Å, 2 Sb at 2.54 Å and 8 Ni at 2.59 Å [cuboctahedron]", "Ni5": "10 Ni at 2.45 to 2.59 Å, 1 Nb at 2.58 Å and 1 Sb at 2.60 Å [cuboctahedron]", "Sb": "12 Ni (4 at 2.54 and 8 at 2.60 Å) [cuboctahedron]"}, "shortest_distances_of_other_pairs_Å": {"Nb–Sb": 3.59}, "lowest_mixture_of_other_formulas": [{"formula": "Ni", "share_of_atoms": 0.625}, {"formula": "NbNi3", "space_group": "Pmmn", "share_of_atoms": 0.25, "formation_energy_eV_per_atom": -0.281, "structure_is_from": "the Materials Project"}, {"formula": "NiSb", "space_group": "P6_3/mmc", "share_of_atoms": 0.125, "formation_energy_eV_per_atom": -0.255, "structure_is_from": "the Materials Project"}], "energy_above_that_mixture_meV_per_atom": 60}, "structure": {"cell": {"a": 5.075, "c": 7.098}, "sites": [["Nb", "1a", 0, 0, 0], ["Ni", "1b", 0, 0, 0.5], ["Ni", "1d", 0.5, 0.5, 0.5], ["Ni", "2e", 0, 0.5, 0.5], ["Ni", "2f", 0, 0.5, 0], ["Ni", "8r", 0.2477, 0.2477, 0.2626], ["Sb", "1c", 0.5, 0.5, 0]], "relaxed_in": "r²SCAN", "before_relaxation": {"source": "a calculated one from the Alexandria database", "space_group": "P4/mmm", "cell": {"a": 5.152, "c": 7.102}, "sites": [["Nb", "1a", 0, 0, 0], ["Ni", "1b", 0, 0, 0.5], ["Ni", "1d", 0.5, 0.5, 0.5], ["Ni", "2e", 0, 0.5, 0.5], ["Ni", "2f", 0, 0.5, 0], ["Ni", "8r", 0.2478, 0.2478, 0.2611], ["Sb", "1c", 0.5, 0.5, 0]]}}, "notes_on_the_results": {"notes": ["The magnetic order is undecided, since the lowest states are too close to rank with confidence."]}, "run_times": {"relaxation_and_ground_state": ["The learned potential PET-OMat, first guess at the structure, which DFT may not use (16 atoms): 7 s on 4 vCPUs (AMD EPYC).", "r²SCAN single point, 11 runs (16 atoms): from 8 s (245 k-points, light settings) to 18 s (245 k-points, spin-polarised, light settings) on 4 vCPUs (AMD EPYC), summing to 2.8 min.", "r²SCAN single point, 4 runs (16 atoms): from 11 s (1,210 k-points) to 52 s (1,210 k-points, spin-polarised) on 16 vCPUs, summing to 1.9 min.", "r²SCAN relaxation, 3 runs: from 14 s (16 atoms, 216 k-points, 6 steps) to 1.8 min (32 atoms, 588 k-points, spin-polarised, 4 steps) on 16 vCPUs, summing to 2.4 min.", "r²SCAN single point, 2 runs (32 atoms, spin-polarised): 35 s (100 k-points, light settings) and 7.3 min (588 k-points) on 16 vCPUs (Intel Xeon).", "r²SCAN single point with band energies (32 atoms, 588 k-points, bands at 85 k-points, spin-polarised): 5.7 min on 16 vCPUs (Intel Xeon).", "r²SCAN single point with density of states (32 atoms, 50 k-points, 400-point k-mesh for the density of states, spin-polarised): 52 s on 16 vCPUs (Intel Xeon).", "r²SCAN+SOC single point with density of states (32 atoms, 50 k-points, 400-point k-mesh for the density of states): 1.8 min on 16 vCPUs (AMD EPYC).", "Together these used 5.7 vCPU-hours."]}}